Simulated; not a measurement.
{"material": "amorphous SiO₂/largely crystalline HfO₂ with an oxide layer of 75% Tc and 25% Zr", "family": "dipole layers between amorphous silica and largely crystalline hafnia", "design": {"dopant": "Tc", "codopant": "Zr", "share": 25}, "added_cations_1e14_per_cm2": {"Tc": 5.44, "Zr": 1.81}, "method": "Learned potentials made this structure. NEP89 quenched the two films, and PET-MAD relaxed them, and then, with every mass set to 25 u, melted the middle of the stack at 5000 K, held it at 3200 K for 4.5 ps, cooled it to 1400 K in 9 ps and then to 100 K, and relaxed it. r²SCAN at 500 eV (PAW, Γ point, dipole correction) then relaxed it for up to 12 steps, towards 0.12 eV/Å. Atoms tagged 0 stayed where the potentials put them, and those tagged 2 moved as one body. The undoped stacks' and crystalline oxides' values were calculated beforehand in the DFT code, with the same PAW files. A threshold shift is the vacuum step of a blank, which is the same stack with a layer of HfO₂, less this stack's. In trials with Tc alone, no chain of bonds joined the silica to the hafnia in 8 of 11 cells. The shift of such a cell is that of two separate faces with the oxide between them, and not of a bonded gate stack.", "check_against_measurements": "This method missed its check: for six elements, differences between mean shifts were 0.32 V off, where 0.25 was allowed and predicting no change gives 0.44. That supports a large change's direction, and not its size. The other quantities are unchecked. No measured shift was compared for Tc. No measured shift was compared for Zr.", "limits": "There is no silicon channel, gate metal or fixed charge, and the layer was put at the interface by hand. The potentials have no explicit long-range electrostatics. PET-MAD's energies favour large dipoles more than r²SCAN's do, so it probably exaggerates differences between layers. The slab's free faces can set its gap. The melt's height is fixed by an assumed volume for each oxide, which the added thickness mostly repeats.", "note": "This is one small glass. Its step scatters from glass to glass by 0.6 to 1.2 V, depending on the layer, so only the mean of many is a prediction. A state's shares are as the DFT code divides it among the atoms, and another division would give other shares.", "zero_of_the_shifts": "The blank only adds HfO₂ to HfO₂, which should shift nothing, yet its vacuum step lies 0.26 ± 0.05 V from that of the stack with no layer, for an unknown cause. So the zero of these shifts is unsure by about that much, and those from the blank were mostly more negative than the measured ones. This layer's mean shift is negative from the blank and positive from the stack with no layer, so the calculation doesn't show which way it moves a threshold.", "r2SCAN": {"vacuum_step_hafnia_less_silica_eV": -0.409, "slab_gap_eV": 0.412, "highest_filled_state_shares": {"O": 0.38, "Si": 0.01, "Hf": 0.01, "Zr": 0.0, "Tc": 0.6}, "lowest_empty_state_shares": {"O": 0.49, "Si": 0.0, "Hf": 0.0, "Zr": 0.01, "Tc": 0.5}, "threshold_shift_V": -0.507, "largest_force_left_eV_per_angstrom": 0.079, "dopants": {"Tc": {"effective_coordination_number": 3.77, "oxygen_bond_angstrom": 1.729, "share_of_its_oxygens_on_Si": 0.09, "share_of_its_oxygens_on_Hf": 0.3}, "Zr": {"effective_coordination_number": 5.25, "oxygen_bond_angstrom": 2.087, "share_of_its_oxygens_on_Si": 0.33, "share_of_its_oxygens_on_Hf": 0.58}}, "Si_O_Si_bridges": 44, "oxygens_on_one_Si": 8, "O_O_bonds": 1}, "structure_from_the_learned_potentials": {"cell_angstrom": [10.5, 10.5, 32.0], "elements": "O O O O O O O O O O Si O O Si O Si O Si Si Si O O Si O Si Si O O O O O O O O O Si Si Si Si O O O O Si Si Si Si O O O O O O Si O Si Si Si O Si Si O O O Si O O O O O O O O O Hf O O Hf O O O O Hf Hf O Hf Hf O O O O O O O Hf Hf Hf O O O Hf O O O O Hf O O O O O Hf Hf O O O O Hf O O O Hf Hf O O Hf Hf O O O Hf O Hf O O Hf Hf O Hf O Hf O O O Zr Tc O O O Tc Tc O O O O O O O O O Zr Tc Tc O O O O Tc O O O O O O O O O", "tags": "111111010110011001101100110001111110100000001100101011010100010101000000212212122222111121121111122112211112221212222211212122112222211111212211111111111111111111111111111111111", "positions_angstrom": [[3.983, 4.196, 15.059], [3.399, 7.325, 13.412], [9.775, 10.037, 10.94], [1.562, 0.328, 9.672], [0.469, 4.772, 10.988], [0.264, 3.301, 13.359], [4.453, 9.65, 6.905], [9.662, 0.772, 13.219], [8.537, 1.467, 6.456], [8.554, 4.292, 10.662], [4.973, 6.912, 13.509], [7.376, 3.233, 5.143], [0.946, 4.693, 7.145], [3.92, 4.287, 13.38], [5.704, 0.088, 10.852], [6.876, 3.673, 9.067], [5.668, 2.308, 6.668], [6.32, 9.151, 11.592], [1.7, 1.862, 10.205], [7.638, 4.477, 6.184], [7.22, 4.772, 10.239], [6.967, 2.109, 9.567], [7.037, 1.801, 5.928], [3.736, 7.984, 8.964], [0.396, 1.764, 12.815], [0.027, 10.298, 9.577], [4.227, 7.091, 6.557], [0.634, 2.072, 6.737], [2.06, 8.692, 7.038], [9.478, 6.865, 11.084], [5.035, 5.354, 12.917], [1.462, 7.608, 11.592], [7.65, 9.715, 12.298], [2.47, 4.575, 12.75], [0.243, 5.991, 13.255], [10.15, 5.696, 7.169], [0.02, 7.285, 12.281], [1.544, 3.213, 7.474], [5.978, 0.838, 9.315], [6.539, 0.26, 5.551], [0.088, 8.867, 8.871], [5.784, 6.479, 8.534], [7.687, 3.846, 7.682], [4.573, 2.698, 7.794], [3.033, 7.798, 11.883], [4.996, 7.297, 9.717], [0.469, 8.68, 7.289], [9.09, 5.178, 6.044], [6.241, 8.172, 10.308], [5.279, 3.87, 8.709], [4.074, 6.845, 10.999], [10.352, 9.984, 6.513], [3.104, 1.995, 10.965], [9.242, 9.907, 12.436], [9.738, 0.863, 8.643], [0.846, 4.625, 12.596], [5.798, 6.813, 6.926], [9.661, 5.468, 10.268], [4.536, 1.378, 8.75], [9.944, 0.983, 7.043], [3.575, 8.362, 7.375], [9.92, 8.565, 13.071], [6.461, 5.6, 6.097], [1.792, 1.026, 13.207], [6.073, 9.755, 6.768], [4.297, 2.682, 13.273], [9.519, 5.755, 8.662], [6.605, 8.215, 6.616], [3.15, 3.108, 7.133], [6.627, 10.364, 8.184], [1.504, 2.949, 9.062], [10.481, 7.232, 6.772], [4.707, 1.417, 25.039], [2.962, 0.012, 23.217], [1.205, 8.138, 26.429], [1.202, 9.392, 24.846], [4.754, 7.633, 21.255], [6.454, 5.553, 25.329], [8.126, 5.248, 21.341], [1.207, 6.666, 25.041], [6.453, 4.179, 26.799], [8.201, 9.394, 24.846], [9.954, 5.555, 25.329], [4.707, 2.886, 26.431], [1.083, 2.642, 21.093], [1.184, 3.954, 22.668], [9.931, 1.391, 21.429], [10.18, 8.045, 22.585], [8.204, 6.669, 25.039], [9.94, 5.293, 23.168], [2.965, 2.79, 22.739], [1.208, 4.14, 24.849], [2.44, 1.977, 15.826], [6.482, 8.076, 22.969], [3.118, 6.407, 21.354], [1.23, 9.412, 22.75], [4.978, 3.464, 19.338], [2.956, 1.739, 26.856], [2.954, 4.18, 26.807], [0.93, 5.864, 17.365], [9.798, 6.425, 21.392], [9.95, 1.74, 26.856], [2.957, 6.99, 26.857], [6.044, 1.492, 19.285], [6.327, 5.306, 23.144], [6.514, 6.63, 21.524], [4.902, 4.706, 17.583], [6.454, 9.43, 26.804], [8.205, 1.422, 25.03], [4.705, 6.668, 25.037], [8.185, 7.727, 21.18], [9.952, 0.304, 25.33], [4.758, 3.882, 22.773], [6.453, 6.988, 26.856], [9.955, 6.99, 26.855], [4.711, 9.393, 24.844], [4.702, 4.141, 24.848], [2.954, 0.304, 25.329], [2.677, 8.046, 22.452], [4.665, 4.996, 20.878], [1.204, 1.417, 25.046], [4.65, 9.185, 22.663], [4.706, 8.138, 26.429], [8.373, 8.18, 17.87], [2.955, 9.431, 26.798], [8.205, 2.888, 26.425], [6.52, 1.253, 21.596], [9.962, 2.774, 22.96], [8.205, 4.146, 24.843], [6.459, 1.737, 26.853], [8.204, 8.138, 26.43], [9.953, 4.182, 26.8], [6.457, 0.301, 25.328], [3.315, 2.474, 19.362], [4.342, 0.594, 14.43], [8.193, 3.853, 22.78], [8.263, 9.139, 22.673], [6.392, 9.206, 19.351], [1.205, 2.89, 26.433], [1.221, 0.122, 21.126], [2.956, 5.552, 25.334], [9.95, 9.431, 26.801], [1.225, 5.532, 21.311], [4.991, 2.596, 21.204], [2.901, 1.512, 21.122], [8.848, 3.32, 18.755], [6.527, 6.484, 19.403], [4.124, 10.296, 18.05], [6.682, 3.951, 15.19], [5.729, 5.024, 16.01], [5.774, 10.465, 18.361], [9.094, 3.408, 17.106], [7.128, 3.701, 18.947], [9.958, 0.08, 23.16], [4.656, 0.096, 21.248], [5.016, 2.19, 16.593], [0.009, 7.339, 19.596], [3.106, 5.305, 23.123], [8.226, 0.037, 21.248], [9.531, 1.776, 19.248], [3.562, 0.732, 12.399], [1.269, 7.146, 18.391], [3.985, 2.134, 15.253], [1.426, 8.536, 17.471], [9.772, 4.57, 19.456], [6.658, 0.071, 16.936], [5.456, 6.643, 15.036], [6.945, 7.3, 17.909], [2.749, 6.828, 19.31], [8.146, 2.532, 21.221], [0.433, 2.008, 11.21], [6.48, 2.713, 23.115], [6.445, 0.014, 23.184], [7.243, 5.911, 16.832], [5.77, 8.169, 12.815], [3.41, 9.365, 11.764], [5.615, 8.061, 17.192]]}, "structure_after_r2SCAN": {"cell_angstrom": [10.5, 10.5, 32.0], "elements": "O O O O O O O O O O Si O O Si O Si O Si Si Si O O Si O Si Si O O O O O O O O O Si Si Si Si O O O O Si Si Si Si O O O O O O Si O Si Si Si O Si Si O O O Si O O O O O O O O O Hf O O Hf O O O O Hf Hf O Hf Hf O O O O O O O Hf Hf Hf O O O Hf O O O O Hf O O O O O Hf Hf O O O O Hf O O O Hf Hf O O Hf Hf O O O Hf O Hf O O Hf Hf O Hf O Hf O O O Zr Tc O O O Tc Tc O O O O O O O O O Zr Tc Tc O O O O Tc O O O O O O O O O", "tags": "111111010110011001101100110001111110100000001100101011010100010101000000212212122222111121121111122112211112221212222211212122112222211111212211111111111111111111111111111111111", "positions_angstrom": [[4.202, 4.42, 15.131], [3.406, 7.526, 13.457], [9.892, 10.07, 10.966], [1.588, 0.368, 9.643], [0.511, 4.84, 11.015], [0.27, 3.399, 13.355], [4.453, 9.65, 6.905], [9.655, 0.858, 13.212], [8.537, 1.467, 6.456], [8.582, 4.341, 10.688], [4.99, 7.149, 13.577], [7.376, 3.233, 5.143], [0.946, 4.693, 7.145], [3.978, 4.495, 13.464], [5.731, 0.111, 10.807], [6.876, 3.673, 9.067], [5.668, 2.308, 6.668], [6.359, 9.224, 11.541], [1.729, 1.884, 10.227], [7.638, 4.477, 6.184], [7.249, 4.771, 10.234], [6.976, 2.112, 9.551], [7.037, 1.801, 5.928], [3.736, 7.984, 8.964], [0.391, 1.857, 12.841], [0.066, 10.311, 9.566], [4.227, 7.091, 6.557], [0.634, 2.072, 6.737], [2.06, 8.692, 7.038], [9.514, 6.928, 11.069], [5.059, 5.588, 12.979], [1.477, 7.702, 11.617], [7.704, 9.79, 12.203], [2.492, 4.744, 12.877], [0.23, 6.084, 13.268], [10.15, 5.696, 7.169], [0.03, 7.37, 12.288], [1.544, 3.213, 7.474], [5.978, 0.838, 9.315], [6.539, 0.26, 5.551], [0.088, 8.867, 8.871], [5.784, 6.479, 8.534], [7.687, 3.846, 7.682], [4.573, 2.698, 7.794], [3.042, 7.949, 11.917], [5.007, 7.33, 9.728], [0.469, 8.68, 7.289], [9.09, 5.178, 6.044], [6.272, 8.194, 10.29], [5.279, 3.87, 8.709], [4.074, 6.976, 11.036], [10.352, 9.984, 6.513], [3.111, 2.04, 11.022], [9.279, 9.982, 12.432], [9.738, 0.863, 8.643], [0.876, 4.731, 12.638], [5.798, 6.813, 6.926], [9.696, 5.517, 10.282], [4.536, 1.378, 8.75], [9.944, 0.983, 7.043], [3.575, 8.362, 7.375], [9.914, 8.634, 13.088], [6.461, 5.6, 6.097], [1.779, 1.147, 13.31], [6.073, 9.755, 6.768], [4.306, 2.888, 13.316], [9.519, 5.755, 8.662], [6.605, 8.215, 6.616], [3.15, 3.108, 7.133], [6.627, 10.364, 8.184], [1.504, 2.949, 9.062], [10.481, 7.232, 6.772], [5.66, 2.287, 25.026], [3.911, 0.887, 23.176], [2.158, 9.008, 26.416], [2.155, 10.262, 24.832], [5.708, 8.412, 21.24], [7.406, 6.423, 25.315], [9.111, 6.094, 21.305], [2.16, 7.536, 25.028], [7.406, 5.049, 26.786], [9.154, 10.264, 24.833], [10.907, 6.425, 25.316], [5.659, 3.756, 26.417], [2.031, 3.476, 21.12], [2.12, 4.81, 22.666], [10.872, 2.25, 21.43], [11.137, 8.902, 22.564], [9.157, 7.539, 25.025], [10.891, 6.168, 23.155], [3.882, 3.663, 22.794], [2.16, 5.011, 24.836], [2.618, 2.268, 15.958], [7.44, 8.927, 22.919], [4.057, 7.231, 21.325], [2.174, 10.251, 22.747], [5.837, 4.166, 19.386], [3.909, 2.609, 26.843], [3.907, 5.05, 26.794], [1.909, 6.884, 17.234], [10.76, 7.285, 21.372], [10.902, 2.61, 26.843], [3.909, 7.86, 26.843], [6.94, 2.232, 19.302], [7.274, 6.173, 23.095], [7.498, 7.479, 21.458], [5.415, 5.093, 17.58], [7.407, 10.3, 26.791], [9.158, 2.292, 25.017], [5.657, 7.539, 25.024], [9.151, 8.58, 21.152], [10.905, 1.174, 25.316], [5.688, 4.726, 22.772], [7.406, 7.858, 26.842], [10.907, 7.86, 26.842], [5.663, 10.263, 24.831], [5.654, 5.011, 24.834], [3.907, 1.174, 25.316], [3.628, 8.904, 22.405], [5.517, 5.753, 20.848], [2.156, 2.287, 25.032], [5.6, 9.98, 22.642], [5.659, 9.008, 26.415], [8.998, 8.57, 17.387], [3.908, 10.301, 26.784], [9.157, 3.758, 26.412], [7.47, 2.088, 21.609], [10.898, 3.638, 22.963], [9.157, 5.016, 24.83], [7.412, 2.607, 26.84], [9.156, 9.008, 26.417], [10.906, 5.052, 26.787], [7.41, 1.171, 25.315], [4.213, 3.142, 19.43], [4.414, 0.808, 14.512], [9.127, 4.716, 22.766], [9.216, 9.994, 22.657], [7.39, 9.906, 19.336], [2.157, 3.76, 26.42], [2.138, 0.945, 21.131], [3.908, 6.422, 25.32], [10.902, 10.301, 26.788], [2.16, 6.368, 21.272], [5.869, 3.348, 21.282], [3.82, 2.297, 21.222], [9.747, 4.13, 18.663], [7.457, 7.136, 19.322], [4.921, 10.844, 18.42], [6.958, 4.292, 14.99], [6.055, 5.329, 15.898], [6.578, 11.139, 18.496], [9.972, 4.151, 17.007], [8.02, 4.429, 18.907], [10.905, 0.94, 23.155], [5.663, 0.841, 21.23], [5.256, 2.428, 16.587], [0.921, 8.208, 19.54], [4.044, 6.186, 23.114], [9.175, 0.874, 21.233], [10.465, 2.636, 19.239], [3.549, 0.861, 12.542], [2.211, 8.087, 18.358], [4.15, 2.375, 15.334], [2.38, 9.54, 17.549], [10.639, 5.429, 19.304], [7.227, 0.714, 16.944], [5.575, 7.02, 15.062], [7.576, 7.731, 17.674], [3.664, 7.709, 19.285], [9.084, 3.375, 21.233], [0.468, 2.046, 11.231], [7.424, 3.582, 23.117], [7.419, 0.868, 23.191], [7.602, 6.292, 16.626], [5.743, 8.376, 12.789], [3.364, 9.53, 11.796], [6.188, 8.578, 17.258]]}, "run_times": ["melt and quench of 2 cells with the learned potential PET-MAD, 64 runs (177 atoms): 2,389 to 5,946 s each on 4 vCPUs (AMD EPYC, Intel Xeon).", "r²SCAN relaxation, 128 runs (177 atoms): 175 to 1,146 s each on 16 vCPUs (AMD EPYC, Intel Xeon).", "HSE06 single point, 2 runs (177 atoms): 829 to 1,433 s each on 16 vCPUs (AMD EPYC, Intel Xeon)."]}